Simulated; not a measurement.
{"material": "Zr₅Si₃ on diamond(111)", "family": "contacts to diamond", "design": {"semiconductor": "diamond", "face": "(111)", "contact": "Zr5Si3", "termination": null}, "name": "Zr₅Si₃ on diamond(111)", "semiconductor": "diamond", "semiconductor_face": "(111)", "contact": "Zr5Si3", "contact_structure": "Mn₅Si₃ type", "contact_space_group": "P6_3/mcm", "spin": "none, so any magnetic order is left out", "terminating_element": null, "segregated_element": null, "method": "Periodic cells of alternating semiconductor and contact, each with two interfaces and its own orientation of the contact, which takes the strain. The learned potential PET-MAD chose each cell's endings and arrangement. Our DFT code then relaxed all but the semiconductor's middle in r²SCAN (PAW, 480 eV). A barrier joins r²SCAN's Fermi level to the bulk's HSE06 band edges through the electrostatic potential in that middle, with spin–orbit coupling in the valence edge. It and the interface energy are means of the cell's two interfaces. The interface energy is against the bulk semiconductor and the strained contact, whose strain energy is the learned potential's, at the chemical potentials given, which are in the middle of any range that is left free, and against the pure element for any added atoms. That with no reservoir has each cell at the potentials that favour it least, of those that the two crystals allow. A relaxation has settled once its forces are under 0.12 eV/Å and the next step promises under 0.03 eV, or once they are under 0.35 eV/Å and two steps have gained under 0.03 eV.", "check_against_measurements": {"summary": "This method failed its comparison with measurements on such contacts. Against published hole barriers of 38 contacts on bare or terminated diamond, it was 0.62 eV off (root mean square), and 0.31 eV too high on average. The difference between two contacts or terminations was 0.66 eV off, which ties with the 0.67 eV of predicting none. Compounds and interface energies are unchecked. That comparison came before terminated faces were made to keep their order, and a rerun of most of those cases was no better. The calculated gap is 5.30 eV, against a measured 5.47 (as quoted by Baumann and Nemanich, Journal of Applied Physics 83, 2072, 1998). So these values are this method's, and aren't known to be a real contact's.", "properties": {}}, "notes": ["with one cell, the barrier is that of the arrangement found, and another search could give a different one", "every interface is clean and at 0 K; the search lets the outer 3 to 4 Å of each crystal mix, which for a reactive metal can take up most or all of the contact, as that may be only 11 Å thick", "the search is short and can miss the lowest arrangement, and the barriers have no image lowering or band bending", "the k-mesh is shifted to leave out the zone's centre, so states at a band's very edge aren't sampled; a negative barrier means that the Fermi level lies in the band, and its size is rough", "VASP supplied the band edges' small steps from the k-mesh to the true extrema, and the spin–orbit shift"], "electron_barrier_eV": 3.94, "hole_barrier_eV": 1.36, "hse06_band_gap_eV": 5.3, "interface_energy_J_per_m2": 2.82, "interface_energy_with_no_reservoir_J_per_m2": 3.05, "values_are": "means over the cells", "cells_without_a_result": 0, "barrier_standard_error_eV": 0.14, "barrier_standard_error_is": "from the 0.14 eV by which such a contact's cells usually scatter", "chemical_potentials_against_the_elements_eV": {"C": 0.0, "Zr": -0.7, "Si": -1.17}, "cells": [{"contact_face": "(0001)", "contact_strains_percent": [-5.5, -5.5], "area_angstrom2": 49.4, "formula": "C164Si12Zr22", "electron_barrier_eV": 3.94, "hole_barrier_eV": 1.36, "interface_energy_J_per_m2": 2.82, "k_mesh": [4, 4, 1], "largest_force_eV_per_angstrom": 0.197, "relaxation_settled": true, "thickest_mixed_layer_angstrom": 0.0, "contact_atoms": 34, "contact_atoms_over_3.6_angstrom_from_the_semiconductors": 20, "structure_from_the_learned_potential": {"lattice_angstrom": [[7.553, 0.0, 0.0], [-3.777, 6.541, 0.0], [-1.242, -1.876, 32.909]], "species": ["Zr", "Zr", "Si", "Zr", "Si", "Si", "Zr", "Zr", "Zr", "Zr", "C", "C", "C", "C", "C", "C", "C", "C", "C", "C", "C", "C", "C", "C", "C", "C", "C", "C", "C", "C", "C", "C", "C", "C", "C", "C", "C", "C", "C", "C", "C", "C", "C", "C", "C", "C", "C", "C", "C", "C", "C", "C", "C", "C", "C", "C", "C", "C", "C", "C", "C", "C", "C", "C", "C", "C", "C", "C", "C", "C", "C", "C", "C", "C", "C", "C", "C", "C", "C", "C", "C", "C", "C", "C", "C", "C", "C", "C", "C", "C", "C", "C", "C", "C", "C", "C", "C", "C", "C", "C", "C", "C", "C", "C", "C", "C", "C", "C", "C", "C", "C", "C", "C", "C", "C", "C", "C", "C", "C", "C", "C", "C", "C", "C", "C", "C", "C", "C", "C", "C", "C", "C", "C", "C", "C", "C", "C", "C", "C", "C", "C", "C", "C", "C", "C", "C", "C", "C", "C", "C", "C", "C", "C", "C", "C", "C", "C", "C", "C", "C", "C", "C", "C", "C", "C", "C", "C", "C", "C", "C", "C", "C", "C", "C", "Zr", "Zr", "Zr", "Zr", "Si", "Si", "Zr", "Si", "Zr", "Zr", "Si", "Zr", "Si", "Si", "Zr", "Zr", "Zr", "Zr", "Zr", "Si", "Zr", "Si", "Zr", "Si"], "cartesian_positions_angstrom": [[3.384, 1.852, -13.337], [2.843, 5.976, -13.326], [-2.196, 6.535, -12.137], [0.073, 2.584, -12.145], [2.455, 3.998, -11.686], [5.245, 1.247, -11.608], [5.074, 3.911, -10.544], [0.203, 5.519, -10.521], [2.469, 1.707, -10.259], [3.402, 6.54, -10.192], [0.016, 2.87, -10.051], [-0.006, 2.903, -8.542], [-1.252, 5.072, -8.516], [3.755, 0.705, -8.498], [3.813, 5.058, -8.48], [1.279, 5.09, -8.491], [5.023, 2.902, -8.474], [1.245, 0.721, -8.448], [2.518, 2.913, -8.408], [6.275, 0.751, -8.391], [0.007, 5.804, -8.013], [5.018, 1.457, -8.01], [2.522, 5.812, -7.986], [-1.266, 3.628, -7.991], [-2.498, 5.804, -7.986], [3.776, 3.624, -7.971], [1.269, 3.641, -7.992], [-0.006, 1.455, -7.957], [2.505, 1.44, -7.944], [5.026, 1.454, -6.424], [0.0, 5.812, -6.421], [-1.255, 3.631, -6.42], [2.53, 5.812, -6.412], [3.783, 3.634, -6.398], [1.257, 3.634, -6.42], [-2.506, 5.815, -6.409], [0.007, 1.461, -6.406], [2.52, 1.446, -6.396], [0.004, 4.364, -5.916], [1.26, 6.541, -5.92], [2.526, -0.006, -5.897], [1.262, 2.18, -5.903], [6.292, 2.178, -5.908], [2.523, 4.361, -5.911], [3.781, 2.176, -5.903], [3.784, 6.543, -5.906], [-2.513, 4.36, -5.905], [0.002, 4.363, -4.364], [1.258, 2.178, -4.36], [-1.252, 6.538, -4.352], [1.261, 6.538, -4.368], [2.519, 4.358, -4.367], [6.301, 2.178, -4.362], [0.006, 0.007, -4.363], [3.774, 2.182, -4.357], [-2.511, 4.361, -4.364], [5.04, 2.905, -3.854], [3.781, 5.091, -3.856], [6.295, 0.725, -3.852], [0.004, 2.911, -3.847], [-1.257, 5.085, -3.845], [1.266, 0.724, -3.843], [2.516, 2.908, -3.848], [1.266, 5.087, -3.853], [3.784, 0.728, -3.853], [5.036, 2.907, -2.313], [3.777, 5.088, -2.313], [6.294, 0.727, -2.313], [0.0, 2.907, -2.313], [-1.259, 5.088, -2.313], [1.259, 0.727, -2.313], [2.518, 2.907, -2.313], [1.259, 5.088, -2.313], [3.777, 0.727, -2.313], [-1.259, 3.634, -1.799], [-2.518, 5.814, -1.799], [0.0, 1.454, -1.799], [1.259, 3.634, -1.799], [0.0, 5.814, -1.799], [2.518, 1.454, -1.799], [3.777, 3.634, -1.799], [2.518, 5.814, -1.799], [5.036, 1.454, -1.799], [-1.259, 3.634, -0.257], [-2.518, 5.814, -0.257], [0.0, 1.454, -0.257], [1.259, 3.634, -0.257], [0.0, 5.814, -0.257], [2.518, 1.454, -0.257], [3.777, 3.634, -0.257], [2.518, 5.814, -0.257], [5.036, 1.454, -0.257], [0.0, 4.361, 0.257], [-1.259, 6.541, 0.257], [1.259, 2.18, 0.257], [2.518, 4.361, 0.257], [1.259, 6.541, 0.257], [3.777, 2.18, 0.257], [5.036, 4.361, 0.257], [0.0, 0.0, 0.257], [-1.259, 2.18, 0.257], [0.0, 4.361, 1.799], [-1.259, 6.541, 1.799], [1.259, 2.18, 1.799], [2.518, 4.361, 1.799], [1.259, 6.541, 1.799], [3.777, 2.18, 1.799], [5.036, 4.361, 1.799], [0.0, 0.0, 1.799], [-1.259, 2.18, 1.799], [1.259, 5.088, 2.313], [3.777, 0.727, 2.313], [2.518, 2.907, 2.313], [3.777, 5.088, 2.313], [6.294, 0.727, 2.313], [5.036, 2.907, 2.313], [-1.259, 5.088, 2.313], [1.259, 0.727, 2.313], [0.0, 2.907, 2.313], [1.254, 5.089, 3.852], [3.774, 0.726, 3.85], [2.51, 2.899, 3.85], [3.774, 5.088, 3.856], [6.288, 0.727, 3.841], [5.034, 2.907, 3.848], [-1.262, 5.085, 3.857], [1.256, 0.729, 3.852], [-0.003, 2.906, 3.85], [-0.009, 1.451, 4.362], [-1.258, 3.629, 4.375], [2.511, 5.821, 4.364], [-2.52, 5.818, 4.368], [3.77, 3.626, 4.359], [1.256, 3.634, 4.359], [2.519, 1.449, 4.368], [-0.002, 5.817, 4.369], [5.036, 1.452, 4.36], [-0.011, 1.457, 5.908], [-1.261, 3.633, 5.922], [-2.53, 5.81, 5.908], [3.774, 3.629, 5.905], [2.509, 5.818, 5.911], [2.516, 1.453, 5.91], [1.252, 3.631, 5.9], [5.031, 1.455, 5.908], [-0.008, 5.815, 5.925], [2.51, 4.36, 6.394], [1.253, 2.177, 6.4], [5.027, 4.351, 6.411], [3.767, 6.544, 6.417], [-1.28, 6.547, 6.412], [3.781, 2.175, 6.429], [-1.27, 2.182, 6.431], [5.03, 0.009, 6.427], [0.015, 4.357, 6.424], [2.521, 4.372, 7.949], [-2.524, 4.36, 7.964], [1.249, 2.182, 7.968], [3.762, 2.173, 7.999], [7.524, 0.01, 7.992], [2.514, 0.004, 7.989], [-1.262, 2.187, 8.0], [5.026, 0.012, 8.022], [0.009, 4.356, 8.01], [-1.249, 5.063, 8.395], [2.508, 2.894, 8.41], [3.782, 5.092, 8.461], [0.004, 2.907, 8.471], [1.217, 0.75, 8.486], [3.753, 0.725, 8.501], [1.267, 5.108, 8.501], [6.283, 0.748, 8.518], [5.032, 2.912, 8.544], [5.01, 2.939, 10.055], [-2.151, 5.813, 10.2], [2.551, 4.098, 10.266], [4.827, 0.3, 10.536], [-0.054, 1.905, 10.561], [-0.217, 4.57, 11.62], [2.568, 1.814, 11.698], [4.948, 3.226, 12.148], [3.449, 5.817, 12.134], [-1.591, 6.372, 13.33], [1.648, 3.957, 13.338], [4.073, 4.708, 14.45], [6.462, 0.564, 14.336], [0.393, 5.902, 15.14], [1.08, 1.965, 15.136], [-1.071, 3.595, 15.232], [3.794, 2.047, 15.161], [2.201, 4.315, 16.453], [-2.196, 6.164, 16.456], [-0.006, 1.893, 17.756], [2.706, 1.972, 17.776], [4.857, 0.343, 17.682], [-0.382, 4.577, 17.77], [4.877, 3.37, 18.565], [3.489, 5.768, 18.461]]}, "structure_relaxed_in_r2scan": {"lattice_angstrom": [[7.553, 0.0, 0.0], [-3.777, 6.541, 0.0], [-1.204, -1.982, 32.96]], "species": ["Zr", "Zr", "Si", "Zr", "Si", "Si", "Zr", "Zr", "Zr", "Zr", "C", "C", "C", "C", "C", "C", "C", "C", "C", "C", "C", "C", "C", "C", "C", "C", "C", "C", "C", "C", "C", "C", "C", "C", "C", "C", "C", "C", "C", "C", "C", "C", "C", "C", "C", "C", "C", "C", "C", "C", "C", "C", "C", "C", "C", "C", "C", "C", "C", "C", "C", "C", "C", "C", "C", "C", "C", "C", "C", "C", "C", "C", "C", "C", "C", "C", "C", "C", "C", "C", "C", "C", "C", "C", "C", "C", "C", "C", "C", "C", "C", "C", "C", "C", "C", "C", "C", "C", "C", "C", "C", "C", "C", "C", "C", "C", "C", "C", "C", "C", "C", "C", "C", "C", "C", "C", "C", "C", "C", "C", "C", "C", "C", "C", "C", "C", "C", "C", "C", "C", "C", "C", "C", "C", "C", "C", "C", "C", "C", "C", "C", "C", "C", "C", "C", "C", "C", "C", "C", "C", "C", "C", "C", "C", "C", "C", "C", "C", "C", "C", "C", "C", "C", "C", "C", "C", "C", "C", "C", "C", "C", "C", "C", "C", "Zr", "Zr", "Zr", "Zr", "Si", "Si", "Zr", "Si", "Zr", "Zr", "Si", "Zr", "Si", "Si", "Zr", "Zr", "Zr", "Zr", "Zr", "Si", "Zr", "Si", "Zr", "Si"], "cartesian_positions_angstrom": [[3.48, 1.953, -13.346], [2.774, 6.081, -13.335], [-2.232, 6.65, -12.231], [0.076, 2.634, -12.173], [2.502, 4.051, -11.711], [5.223, 1.252, -11.554], [5.101, 3.92, -10.523], [0.221, 5.52, -10.5], [2.478, 1.732, -10.256], [3.436, 6.565, -10.186], [0.021, 2.861, -10.054], [-0.004, 2.903, -8.522], [-1.266, 5.068, -8.51], [3.756, 0.704, -8.502], [3.805, 5.062, -8.483], [1.274, 5.09, -8.491], [5.017, 2.894, -8.493], [1.24, 0.726, -8.46], [2.508, 2.929, -8.417], [6.262, 0.756, -8.408], [-0.008, 5.806, -8.012], [5.008, 1.453, -8.031], [2.511, 5.816, -8.004], [-1.27, 3.626, -7.997], [-2.509, 5.808, -7.997], [3.772, 3.624, -7.986], [1.259, 3.645, -7.994], [-0.014, 1.461, -7.962], [2.503, 1.444, -7.966], [5.022, 1.454, -6.436], [-0.001, 5.807, -6.423], [-1.259, 3.633, -6.429], [2.53, 5.814, -6.423], [3.777, 3.644, -6.418], [1.252, 3.644, -6.426], [-2.514, 5.812, -6.422], [-0.004, 1.462, -6.412], [2.517, 1.456, -6.406], [-0.004, 4.36, -5.913], [1.26, 6.543, -5.928], [2.516, -0.003, -5.918], [1.254, 2.188, -5.913], [6.284, 2.182, -5.919], [2.517, 4.364, -5.916], [3.778, 2.187, -5.916], [3.78, 6.546, -5.917], [-2.516, 4.36, -5.915], [-0.001, 4.361, -4.366], [1.258, 2.185, -4.367], [-1.255, 6.54, -4.365], [1.259, 6.538, -4.371], [2.519, 4.363, -4.369], [6.292, 2.182, -4.372], [0.001, -0.002, -4.37], [3.776, 2.183, -4.368], [-2.516, 4.361, -4.37], [5.035, 2.909, -3.855], [3.778, 5.088, -3.854], [6.295, 0.728, -3.859], [-0.002, 2.908, -3.854], [-1.259, 5.086, -3.854], [1.259, 0.729, -3.858], [2.517, 2.91, -3.855], [1.26, 5.086, -3.856], [3.778, 0.73, -3.857], [5.036, 2.907, -2.313], [3.777, 5.088, -2.313], [6.294, 0.727, -2.313], [0.0, 2.907, -2.313], [-1.259, 5.088, -2.313], [1.259, 0.727, -2.313], [2.518, 2.907, -2.313], [1.259, 5.088, -2.313], [3.777, 0.727, -2.313], [-1.259, 3.634, -1.799], [-2.518, 5.814, -1.799], [0.0, 1.454, -1.799], [1.259, 3.634, -1.799], [0.0, 5.814, -1.799], [2.518, 1.454, -1.799], [3.777, 3.634, -1.799], [2.518, 5.814, -1.799], [5.036, 1.454, -1.799], [-1.259, 3.634, -0.257], [-2.518, 5.814, -0.257], [0.0, 1.454, -0.257], [1.259, 3.634, -0.257], [0.0, 5.814, -0.257], [2.518, 1.454, -0.257], [3.777, 3.634, -0.257], [2.518, 5.814, -0.257], [5.036, 1.454, -0.257], [0.0, 4.361, 0.257], [-1.259, 6.541, 0.257], [1.259, 2.18, 0.257], [2.518, 4.361, 0.257], [1.259, 6.541, 0.257], [3.777, 2.18, 0.257], [5.036, 4.361, 0.257], [0.0, 0.0, 0.257], [-1.259, 2.18, 0.257], [0.0, 4.361, 1.799], [-1.259, 6.541, 1.799], [1.259, 2.18, 1.799], [2.518, 4.361, 1.799], [1.259, 6.541, 1.799], [3.777, 2.18, 1.799], [5.036, 4.361, 1.799], [0.0, 0.0, 1.799], [-1.259, 2.18, 1.799], [1.259, 5.088, 2.313], [3.777, 0.727, 2.313], [2.518, 2.907, 2.313], [3.777, 5.088, 2.313], [6.294, 0.727, 2.313], [5.036, 2.907, 2.313], [-1.259, 5.088, 2.313], [1.259, 0.727, 2.313], [0.0, 2.907, 2.313], [1.255, 5.087, 3.858], [3.775, 0.726, 3.857], [2.515, 2.905, 3.854], [3.775, 5.084, 3.856], [6.292, 0.728, 3.855], [5.036, 2.908, 3.854], [-1.259, 5.087, 3.858], [1.258, 0.726, 3.856], [0.001, 2.907, 3.855], [-0.003, 1.454, 4.367], [-1.257, 3.633, 4.368], [2.514, 5.814, 4.362], [-2.521, 5.814, 4.367], [3.774, 3.63, 4.363], [1.259, 3.634, 4.368], [2.517, 1.452, 4.369], [-0.002, 5.816, 4.374], [5.034, 1.455, 4.369], [-0.002, 1.454, 5.913], [-1.246, 3.634, 5.916], [-2.524, 5.815, 5.914], [3.782, 3.629, 5.907], [2.515, 5.82, 5.914], [2.516, 1.452, 5.916], [1.26, 3.633, 5.916], [5.039, 1.454, 5.918], [0.001, 5.814, 5.93], [2.522, 4.362, 6.403], [1.257, 2.176, 6.415], [5.039, 4.355, 6.403], [3.768, 6.544, 6.423], [-1.27, 6.543, 6.42], [3.782, 2.175, 6.423], [-1.258, 2.184, 6.427], [5.036, 0.007, 6.428], [0.014, 4.362, 6.435], [2.532, 4.376, 7.962], [-2.501, 4.354, 7.955], [1.259, 2.19, 7.983], [3.772, 2.17, 7.992], [7.54, 0.011, 7.997], [2.528, 0.002, 8.002], [-1.247, 2.191, 7.996], [5.043, 0.014, 8.015], [0.031, 4.366, 8.029], [-1.225, 5.062, 8.406], [2.523, 2.889, 8.412], [3.798, 5.09, 8.454], [0.018, 2.925, 8.493], [1.23, 0.752, 8.48], [3.762, 0.728, 8.495], [1.28, 5.116, 8.5], [6.299, 0.752, 8.513], [5.037, 2.912, 8.519], [5.014, 2.954, 10.052], [-2.181, 5.793, 10.18], [2.554, 4.085, 10.251], [4.813, 0.299, 10.504], [-0.066, 1.897, 10.525], [-0.192, 4.569, 11.546], [2.531, 1.771, 11.712], [4.958, 3.188, 12.171], [3.485, 5.713, 12.224], [-1.52, 6.278, 13.33], [1.546, 3.871, 13.341], [4.065, 4.659, 14.438], [6.421, 0.553, 14.319], [0.38, 5.795, 15.205], [1.06, 1.938, 15.242], [-1.136, 3.502, 15.336], [3.74, 1.956, 15.074], [2.281, 4.284, 16.469], [-2.235, 6.1, 16.486], [0.08, 1.885, 17.878], [2.76, 1.905, 17.713], [4.955, 0.34, 17.621], [-0.334, 4.589, 17.751], [4.954, 3.291, 18.631], [3.533, 5.726, 18.516]]}}], "notes_on_the_results": {"notes": ["the search could add or remove atoms at the chemical potentials given, as if from a reservoir, and the interface energy includes what that gained; had the two crystals been their only source, with pure elements left over, the same cells would give 3.05 J/m², or less if those elements reacted in turn"]}, "run_times": ["structure search with the learned potential PET-MAD (198 atoms): 1,818 s on 16 vCPUs (AMD EPYC).", "r²SCAN relaxation in our DFT code (198 atoms): 236 s on 16 vCPUs (AMD EPYC).", "r²SCAN single point in our DFT code (198 atoms): 249 s on 16 vCPUs (AMD EPYC)."]}